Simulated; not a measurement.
{"formula": "MgW2O6", "space_group": "Pmn2_1", "property": "refractive index and optical absorption", "method": {"name": "r²SCAN+U by independent particles, moved to HSE06's gap, without excitons, local fields, phonons or spin–orbit coupling", "program": "dft", "known_error": "We have no test on magnets, and in our tests on 54 other crystals with direct gaps over 1.2 eV, it missed the refractive index measured below the gap by 3% on average."}, "notes": ["Those differ slightly, which adds to the error of any difference between the runs, and can by itself fail a check.", "In a magnet one shift for all transitions is crude, and those within an ion's own shell, which colour many such crystals, are missing. If p, d or f levels of W form a band edge, spin–orbit coupling mixes them, which can brighten a weak or forbidden transition, though not one that parity forbids, and can shrink the spread between polarisations.", "Spin–orbit coupling, which is left out, may change the gap and this spectrum.", "The onsets share the error of HSE06's gap. In our one test on a magnet of a 4d or 5d metal HSE06's gap was about 2 eV wider than the measured one, and in 44 magnetic insulators of 3d metals it missed by 0.7 eV on average.", "Coordinates of k are in the reciprocal axes of the conventional cell.", "The remaining notes are on the crystal's structure and ground state.", "The gap in r²SCAN+U may be too narrow, but a U on Mo or W can also open a gap in a crystal that is really a metal.", "The magnetic orders were compared without spin–orbit coupling, which is strong on W, and can change which is lowest.", "r²SCAN+U can choose the wrong magnetic order, or give one to a crystal that really has none.", "A U can give moments to a compound with one d electron that really has none, as it does the metal SrVO₃, and VO₂, whose ions really pair."], "caution": "Some of these results are doubtful; see the notes after them.", "values": {"refractive_index_at_long_wavelengths": 2.8, "electronic_permittivity": 7.83, "refractive_index_at_589_nm": 2.05, "refractive_index_at_589_nm_by_polarisation": {"along a": 2.78, "along b": 1.83, "along c": 1.54}, "birefringence_at_long_wavelengths": 0.337, "birefringence_at_589_nm": 1.24, "abbe_number": null, "onset_of_direct_absorption_at_1_per_μm_eV": 0.8, "onset_above_band_gap_eV": 0.38, "onset_of_direct_absorption_at_10_per_μm_eV": 1.48, "direct_absorption_at_589_nm_per_μm": 17, "efficiency_of_an_ideal_solar_cell_0.5_μm_thick_by_direct_absorption_percent": 8.6}, "structure": {"cell": {"a": 7.517, "b": 5.439, "c": 5.093}, "sites": [["Mg", "2a", 0, 0.1779, 0], ["W", "4b", 0.2463, 0.7412, 0.0185], ["O", "2a", 0, 0.2707, 0.387], ["O", "2a", 0, 0.7946, 0.1304], ["O", "4b", 0.1824, 0.4463, 0.8584], ["O", "4b", 0.1914, 0.9839, 0.7499]], "relaxed_in": "r²SCAN+U (U = 3 eV on W)", "starting_structure": "a calculated one from the Alexandria database"}, "ground_state": {"method": "r²SCAN+U", "program": "dft", "energy_above_hull_meV_per_atom": 133, "magnetic_order": "antiferromagnetic"}, "notes_on_the_results": {"notes": ["Every transition is moved down by 0.30 eV, which makes the least direct gap 0.77 eV, as in HSE06. The band gap in HSE06 is 0.42 eV, and without phonons nothing is absorbed between the two.", "The transition across r²SCAN+U's least direct gap, at a point near k = (0.37, 0.39, 0), is weak: its Kane energy 2|p|²/m is 0.02 eV, as a mean over polarisations (0.00 along a, 0.04 along b and 0.03 along c). No transition at that point up to 3.0 eV higher has a mean Kane energy of 1 eV.", "Some polarisation reaches 1 per μm at 0.78 eV, and at 1.10 eV all of them do, a spread of 0.32 eV. By axis, it is first reached at 1.10 eV along a, 0.80 eV along b and 0.78 eV along c.", "Up to 8 eV, the mean ε₂, smoothed, has peaks of 5.8 at 1.6 eV and 6.5 at 5.3 eV.", "Light of 589 nm lies above the direct gap, so the index there is the real part of a complex one, which we haven't tested and which can change fast with the wavelength. The mean index doesn't rise from 656 nm to 486, where it is 2.53 and 1.95, so it has no Abbe number.", "The mean indices, the absorption, its onsets and the efficiency are from n and k averaged over the three principal polarisations, whose permittivities are the eigenvalues of the complex tensor. The electronic permittivity is the mean of those eigenvalues in the static limit, and so needn't be the mean index squared. At 589 nm the three polarisations have indices of 1.54, 1.83 and 2.78, and coefficients 4πk/λ of 19, 18 and 15 per μm. Where the polarisations differ much, a real film or powder can be far from their mean, depending on its grains' size and orientation.", "Sunlight (AM1.5G) offers 66.8 mA/cm² above the band gap of 0.42 eV, of which a film 500 nm thick on a mirror, with no reflection at its front, absorbs 54.4 by direct transitions. With only the radiative loss of a perfect absorber with that gap, a film's efficiency would be 8.6%.", "Where absorption is strong near so narrow a direct gap, a small error in that gap changes the index greatly, even at long wavelengths. So the index, the permittivity and any birefringence may be far off.", "HSE06 can hold up moments and open a false gap in a compound of a 4d or 5d metal that is really a metal, as many ruthenates and molybdates are.", "The remaining notes are on the crystal's structure and ground state.", "One compound that might be among its lowest competing phases, W₈O₂₁ (from the Materials Project, space group Pbam, with 116 atoms in its primitive cell), went uncalculated, so the energy above the hull may be too low.", "Against the structure on which the magnetic orders were first compared, the lowest one's relaxation strains the crystal by up to 1.4% and shifts atoms by up to 0.07 Å."]}, "run_times": {"this_property": ["HSE06 single point with band energies (18 atoms, 32 k-points, bands at 3 k-points, spin-polarised): 74 s on 16 vCPUs (AMD EPYC).", "PBEsol+U single point, 2 runs (18 atoms, 18 k-points, spin-polarised): 10 to 11 s each on 4 vCPUs (AMD EPYC).", "PBEsol+U search for the lowest filling of the orbitals (18 atoms, 18 k-points, spin-polarised, light settings): 53 s on 4 vCPUs (AMD EPYC).", "HSE06 single point with band energies (18 atoms, 32 k-points, bands at 3 k-points, spin-polarised): 2.7 min on 16 vCPUs (AMD EPYC).", "r²SCAN+U single point with independent-particle optics, 2 runs (18 atoms, 200 k-points, spin-polarised): 63 s (1 k-point for the optics, 43 empty bands) and 14 min (69 empty bands) on 16 vCPUs (AMD EPYC).", "Together these used 5.0 vCPU-hours."]}}